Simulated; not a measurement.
{"formula": "NaMo(SO4)2", "space_group": "P-3", "property": "orbital make-up of the electronic states", "method": {"name": "r²SCAN+U (U = 2.7 eV on Mo), with Löwdin's projections of the states", "program": "our DFT code", "known_error": "In our tests on eleven compounds of Cr to Ni, VASP's U, which acts on other orbitals than our DFT code's, gave the d states 1 to 9 points more of the valence edge, in one made the lowest empty state another band's, and moved the d states' centre up by up to 0.4 eV and the anion's p down by up to 0.6 in the five where those were compared, while another choice of orbitals often changes a share by 10 to 60% of itself."}, "notes": ["Our DFT code projects the states on free atoms' orbitals, made orthogonal by Löwdin's method, and our own script averages over energy, so counts and shares are approximate.", "A shell's centre is the mean energy of the middle 80% of its filled states, over all its element's atoms, and its marks are the means around their 10% and 90% points. Its count includes its share of the bonds, so a formally empty shell has one too.", "What a shell has below the lowest energy that is counted, as in the 2s bands of N, O and F, is left out, so its count can be short.", "Energies are from the valence-band top, and states are counted down to −12 eV. A shell may have gaps between its marks, so its centre is a mean and needn't be a level. Weight in a distant band can pull a mark far out, and the centre too.", "The U lowers the filled states of the shell that it acts on and raises the empty ones, so these figures depend on its size.", "The shares of the highest filled and the lowest empty state are means over any states that are degenerate with them. Those within 0.3 eV can differ, since a flatter band nearby can outweigh that state.", "The rest of the states lies in shells that aren't named, such as most elements' outer s, or in no orbital, as between the atoms. Most metals' empty p shells aren't projected on, so their neighbours' counts and shares take in part of that weight.", "The remaining notes are on the crystal's structure and ground state.", "The gap in r²SCAN+U may be too narrow, but a U on Mo or W can also open a gap in a crystal that is really a metal.", "r²SCAN+U can choose the wrong magnetic order, or give one to a crystal that really has none."], "caution": "The crystal's structure or ground state is in some doubt; see the notes after the results.", "structure": {"cell": {"a": 4.836, "c": 7.566}, "sites": [["Na", "1a", 0, 0, 0], ["Mo", "1b", 0, 0, 0.5], ["S", "2d", "1/3", "2/3", 0.2559], ["O", "2d", "1/3", "2/3", 0.0651], ["O", "6g", 0.0584, 0.3644, 0.3237]], "relaxed_in": "r²SCAN+U (U = 2.7 eV on Mo)", "starting_structure": "a calculated one from the Alexandria database"}, "values": {"filled_shells": {"Mo 4d": {"electrons_per_atom": 4.0, "centre_eV": -2.69, "lower_mark_eV": -7.7, "upper_mark_eV": -0.2}, "S 3p": {"electrons_per_atom": 1.2, "centre_eV": -7.29, "lower_mark_eV": -8.3, "upper_mark_eV": -4.3}, "O 2p": {"electrons_per_atom": 4.9, "centre_eV": -4.05, "lower_mark_eV": -8.2, "upper_mark_eV": -1.5}}, "shares_within_0.3_eV_of_the_valence_band_top_percent": {"Mo 4d": 51, "O 2p": 46, "S 3p": 1, "the rest": 3}, "shares_within_0.3_eV_of_the_conduction_band_bottom_percent": {"Mo 4d": 79, "O 2p": 9, "S 3p": 3, "the rest": 9}, "shares_of_the_highest_filled_state_percent": {"Mo 4d": 49, "O 2p": 48, "the rest": 3}, "shares_of_the_lowest_empty_state_percent": {"Mo 4d": 86, "O 2p": 5, "S 3p": 2, "the rest": 7}, "other_spins_edge_below_the_valence_band_top_eV": 1.27, "other_spins_edge_above_the_conduction_band_bottom_eV": 0.19, "top_and_bottom_have_opposite_spins": true}, "ground_state": {"method": "r²SCAN+U", "program": "our DFT code", "energy_above_hull_meV_per_atom": 0, "magnetic_order": "ferromagnetic", "kind_of_order_is_decided_in_this_method": false}, "notes_on_the_results": {"notes": ["The remaining notes are on the crystal's structure and ground state.", "The magnetic order is undecided, since the lowest states are too close to rank with confidence."]}, "run_times": {"this_property": ["Our DFT code, r²SCAN+U single point with density of states (12 atoms, 144 k-points, 1,352-point k-mesh for the density of states, spin-polarised): 46 s on 16 vCPUs (Intel Xeon)."]}}